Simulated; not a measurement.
{"formula": "La3Pd4Al4", "space_group": "I-43m", "property": "electric field gradients and quadrupole couplings", "method": {"name": "r²SCAN", "program": "our DFT code", "known_error": "In our tests on 74 crystals, 83 quadrupole couplings of various elements lay typically 10% from the measured ones, and within 25% four times in five, though small ones can be far off."}, "notes": ["The gradients are for atoms at rest. Vzz is the tensor's principal value of largest size. A coupling is the size of eQVzz/h, for the isotope's tabulated quadrupole moment Q (Stone, IAEA, INDC(NDS)-0833, 2021).", "The gradient at Pd is what is left of large parts that cancel. In our repeats of gradients over 0.3 × 10²¹ V/m² that passed our other checks, our DFT code's and VASP's sizes differed by over a quarter at 3 of 36 sites of Pd and 12 of 55 of Pt."], "caution": "Some of these results are doubtful; see the notes after them.", "structure": {"cell": {"a": 7.822}, "sites": [["La", "6b", 0, 0.5, 0.5], ["Pd", "8c", 0.1905, 0.1905, 0.1905], ["Al", "8c", 0.3721, 0.3721, 0.3721]], "relaxed_in": "r²SCAN", "starting_structure": "a calculated one from the Alexandria database"}, "values": {"sites": {"La": {"Vzz_1e21_V_per_m2": -12.8, "asymmetry": 0.0, "isotope": "139La", "quadrupole_coupling_size_MHz": 63.9, "highest_NQR_line_MHz": 13.7}, "Pd": {"Vzz_1e21_V_per_m2": -6.74, "asymmetry": 0.0, "isotope": "105Pd", "quadrupole_coupling_size_MHz": 108, "highest_NQR_line_MHz": 32.3}, "Al": {"Vzz_1e21_V_per_m2": -0.18, "asymmetry": 0.0, "Vzz_axis": "along ⟨111⟩ (towards a neighbouring Pd)", "isotope": "27Al", "quadrupole_coupling_size_MHz": 0.628, "highest_NQR_line_MHz": 0.188}}}, "ground_state": {"method": "r²SCAN", "program": "our DFT code", "energy_above_hull_meV_per_atom": 89, "magnetic_order": "none"}, "notes_on_the_results": {"notes": ["Among the atoms of Al, Vzz lies along 4 different directions.", "By Löwdin's projections, Al's p orbital along the axis of Vzz holds 0.77 electrons, and the two across it 0.78 each on average. These counts move charge from anions to cations, so they compare only between sites with like neighbours, and to about 0.03 electron. In our tests an imbalance of under 0.2 electron followed the gradient poorly.", "At La and Pd, a coarser mesh of k-points may change the gradient by up to a quarter, or by 0.04 × 10²¹ V/m² where it is small.", "The remaining notes are on the crystal's structure and ground state.", "The crystal lies 89 meV per atom above another structure of this formula, one from Alexandria in space group Immm."]}, "run_times": {"this_property": ["Our DFT code, r²SCAN single point with electric field gradients, 2 runs (11 atoms): 11 s (8×8×8 k-mesh) and 16 s (10×10×10 k-mesh) on 4 vCPUs (AMD EPYC).", "Our DFT code, r²SCAN single point (11 atoms, 8×8×8 k-mesh): 14 s on 4 vCPUs (AMD EPYC).", "Together these used 2.7 vCPU-minutes."]}}